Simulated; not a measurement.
{"formula": "UCu4Al8", "space_group": "I4/mmm", "property": "magnetic ground state among collinear orders", "method": {"name": "r²SCAN", "program": "dft", "known_error": "On compounds of Ce, Yb and the actinides in our tests, it told rightly whether a magnet has a net moment or is an antiferromagnet in 29 of 41, and gave moments to 30 of 43 that have no magnetic order."}, "notes": ["The moments are spins alone, and a site's is that within a sphere whose radius is about 0.4 of its atom's shortest bond.", "The values with spin–orbit coupling rest on a further run, with no atom moved and the spins started along c. All the others leave it out.", "A partly filled 5f shell has several states in r²SCAN, and a calculation can end in one that is up to 0.1 eV per atom above the lowest, with another gap and another ranking of the magnetic orders. In our tests, r²SCAN's volumes for metals with moments on uranium ran from 4% too small to 7% too large.", "The moments on uranium are the spins alone, without the orbital moment, which opposes the spin and is usually as large or larger. The real moments on uranium, and their order, may be quite different, and in many such metals they vanish.", "The fillings of the 5f orbitals in these states weren't compared, so some of the difference between them may not be a coupling of the spins.", "DFT can miss strong correlation in the 5f bands of uranium, so the real states at the Fermi level may be quite different.", "r²SCAN can give a metal moments that are too large, or that the real one lacks, and can choose the wrong order."], "caution": "Some of these results are doubtful; see the notes after them.", "structure": {"cell": {"a": 8.783, "c": 5.081}, "sites": [["U", "2a", 0, 0, 0], ["Cu", "8f", 0.25, 0.25, 0.25], ["Al", "8i", 0.3477, 0, 0], ["Al", "8j", 0.2817, 0.5, 0]], "relaxed_in": "r²SCAN", "starting_structure": "a calculated one from the Materials Project"}, "values": {"magnetic_order": "antiferromagnetic", "kind_of_order_is_decided_in_this_method": true, "net_moment_μB_per_formula_unit": 0.0, "site_moments_μB": {"U": [2.47, -2.47]}, "with_spin_orbit": {"sizes_of_spin_moments_μB": {"U": 2.31}}, "without_it_on_the_same_k_points": {"sizes_of_spin_moments_μB": {"U": 2.47}}, "list_of_orders_from_another_structure_or_filling": [{"order": "the ground state's order (spins opposed in none of the U–U pairs at 5.07 Å and half at 6.71 Å)", "energy_meV_per_magnetic_atom": -173}, {"order": "spins opposed in all of the U–U pairs at 5.07 Å and half at 6.71 Å", "energy_meV_per_magnetic_atom": -160}, {"order": "spins opposed in none of the U–U pairs at 5.07 Å and all at 6.71 Å", "energy_meV_per_magnetic_atom": -37}, {"order": "parallel spins", "energy_meV_per_magnetic_atom": 0}]}, "ground_state": {"method": "r²SCAN", "program": "dft", "energy_above_hull_meV_per_atom": 0}, "notes_on_the_results": {"notes": ["By their coarse meshes of k-points, the list's energies can be several meV off.", "Learned potentials relaxed some other structures of this formula and put them higher, and DFT didn't calculate them, so one may still be lower.", "Spins are parallel out to 5.08 Å, and opposed in half of the U–U pairs at 6.71 Å and in all at 8.78 Å. The spins form alternating (110) layers, 6.2 Å apart.", "This is the lowest state found from five collinear starts. The list's distances and energies, per U, are from rougher runs with fewer k-points, on the structure to which parallel spins first relaxed. With the two compared states relaxed and with the full k-points, this state lies 23 meV per U below parallel spins. The list leaves out the state without moments, which lies at +953.", "Parallel spins gain 153 meV per U by a distortion that changes the crystal's symmetry, to which an opposed order led, and the comparison allows for that. Much of that gain may come from another filling of the f orbitals, and not from the atoms' moves.", "In its magnetic order, a distortion strains the crystal by up to 0.2%, which is averaged out in the structure that is given.", "The list is from before parallel spins gained 153 meV per U, so its differences hold much of that gain, and aren't couplings of the spins."]}}